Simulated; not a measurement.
{"formula": "Fr3CoO3", "space_group": "P2_1/m", "property": "effective masses", "method": {"name": "r²SCAN+U+rVV10 without spin–orbit coupling or phonons, as the bare bands' conductivity masses, averaged over each edge's carriers at 300 K", "program": "The DFT code and BoltzTraP2 26.3.1"}, "notes": ["A carrier's mass is the harmonic mean over directions.", "The distance to the next band is the least at one k-point, among the states within 0.1 eV of the edge.", "The masses are averaged over magnetic domains.", "The moments are held in their order, which a real crystal may have lost at 300 K. Another order, even of nearly the same energy, can halve or double a heavy mass.", "Values are capped at 50 mₑ. A heavier mass is only rough, and the interpolation's noise can make it far too light.", "These masses can depend strongly on the U, and with the same U two codes differed by a quarter in one of our tests. Real carriers in such a crystal may hop as small polarons, which are left out.", "The remaining notes are on the crystal's structure and ground state.", "Nearly all the compounds of Fr from which the hull is built are copies of like elements' compounds, so a missing competing phase is likelier than usual.", "In our tests on oxides, the gap in r²SCAN with a U missed measured ones by 0.5 eV on average, and was about as often too wide as too narrow.", "r²SCAN+U+rVV10 can choose the wrong magnetic order, or give one to a crystal that really has none."], "caution": "Some of these results are doubtful; see the notes after them.", "structure": {"cell": {"a": 7.694, "b": 6.157, "c": 7.912, "beta": 101.52}, "sites": [["Fr", "2e", 0.0967, 0.25, 0.3051], ["Fr", "2e", 0.6244, 0.25, 0.4099], ["Fr", "2e", 0.6776, 0.25, 0.9192], ["Co", "2e", 0.2008, 0.25, 0.7792], ["O", "2e", 0.2932, 0.25, 1.002], ["O", "2e", 0.3573, 0.25, 0.6383], ["O", "2e", 0.9729, 0.25, 0.6828]], "relaxed_in": "r²SCAN+U+rVV10 (U = 2.3 eV on Co)", "starting_structure": "a guess, made by putting other elements into another crystal's structure, with its cell estimated from like compounds, by learned potentials and a fit to DFT's volumes"}, "values": {"electron_mass_mₑ": 7.8, "electron_masses_by_direction_mₑ": {"at 13° from c": 6.7, "along b": 7.5, "at 13° from the normal to the bc plane": 9.9}, "electron_density_of_states_mass_mₑ": 2.9, "effective_density_of_conduction_states_at_300_K_per_cm3": 1.2e+20, "distance_to_the_next_conduction_band_of_its_spin_eV": 0.0, "hole_mass_mₑ": 17, "hole_masses_by_direction_mₑ": {"at 4° from c": 6.1, "at 4° from the normal to the bc plane": "over 50", "along b": "over 50"}, "hole_density_of_states_mass_mₑ": 11, "effective_density_of_valence_states_at_300_K_per_cm3": 8.9e+20, "distance_to_the_next_valence_band_of_its_spin_eV": 0.02}, "ground_state": {"method": "r²SCAN+U+rVV10", "program": "dft", "energy_above_hull_meV_per_atom": 0, "magnetic_order": "antiferromagnetic"}, "notes_on_the_results": {"notes": ["Holes: 6.11 mₑ at 4° from c, 120 at 4° from the normal to the bc plane and 140 along b, with a harmonic mean of 16.7. Their density-of-states mass, with all bands and valleys, is 10.8 mₑ. At the edge's own wavevector, the next band of its spin lies 0.06 eV lower. Among the states within 0.1 eV of the edge, that vertical distance falls to about 0.02 eV.", "The magnetic cell is twice as large as the crystal's primitive cell. That folds the bands, so the next band can be the same one, brought from another wavevector.", "The interpolation failed our checks on a uniform k-mesh of 80 points, so these masses are from one of 224, with any finer points near the band edges."], "on_the_method": {"known_error": "We have no test on magnets or on bands as narrow as its electrons' and holes', whose masses depend strongly on the functional and the U, and whose real carriers often hop as small polarons."}}, "run_times": {"this_property": ["r²SCAN+U+rVV10 single point with band energies, 15 runs (28 atoms, 60 k-points, spin-polarised): from 3.1 min (bands at 42 k-points) to 14 min (bands at 320 k-points) on 16 vCPUs, summing to 2.3 h.", "BoltzTraP2, band interpolation and Boltzmann transport (28 atoms, 22 bands, 480 irreducible k-points): 37 s on 4 vCPUs (AMD EPYC).", "BoltzTraP2, band interpolation and Boltzmann transport (28 atoms, 22 bands, 1,939 irreducible k-points): 2.1 min on 32 vCPUs (AMD EPYC).", "Together these used 39 vCPU-hours."]}}